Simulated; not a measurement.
{"formula": "Ca2Mn2C2N", "space_group": "C2/m", "property": "magnetocrystalline anisotropy and orbital moments", "method": {"name": "r²SCAN with spin–orbit coupling, in the projected form, by second variation, summed by tetrahedra", "program": "dft", "known_error": "On 20 ferromagnetic metals in our tests, given their measured structures and orders, it had the measured easy direction for 16 and the anisotropy constant within a factor of two for 10, but another order can reverse its sign. r²SCAN has no unique form for spins that can tilt. On 60 random magnets with small cells, in the DFT code but with smearing, older PAW data and coarser k-meshes, the spin–orbit part in its multicollinear form, which we trust less, differed from the projected form's by a median of 21%, and had the other sign for 6. In the projected form, second variation came within 10% of self-consistent runs for 56 of the 58 of those that had both."}, "notes": ["The anisotropy is for 0 K, and includes the dipolar energy. We haven't tested the orbital moments against measurements.", "The remaining notes are on the crystal's structure and ground state.", "r²SCAN can give a metal moments that are too large, or that the real one lacks, and can choose the wrong order."], "structure": {"cell": {"a": 10.396, "b": 3.359, "c": 6.237, "beta": 123.46}, "sites": [["Ca", "4i", 0.4338, 0, 0.6759], ["Mn", "4i", 0.1988, 0, 0.0822], ["C", "4i", 0.2024, 0, 0.7629], ["N", "2a", 0, 0, 0]], "relaxed_in": "r²SCAN", "starting_structure": "a calculated one from the Alexandria database"}, "values": {"anisotropy_constant_MJ_per_m3": 0.96, "anisotropy_energy_meV_per_magnetic_atom": 0.27, "easy_axis": "[0.86 0 1]", "direction_is_clear_of_the_k_point_error": true, "orbital_moments_μB": {"spins along [0.86 0 1]": {"Mn": 0.014}, "spins along b": {"Mn": 0.002}}}, "ground_state": {"method": "r²SCAN", "program": "dft", "energy_above_hull_meV_per_atom": 63, "magnetic_order": "antiferromagnetic"}, "notes_on_the_results": {"notes": ["In the calculated order, spins are parallel out to 3.36 Å, and opposed in all of the Mn–Mn pairs at 3.67 Å and in all at 4.97 Å. The real crystal's pattern can be another.", "Spin–orbit coupling is added to the collinear state by second variation. In r²SCAN the spin moments within atomic spheres are Mn ±1.77, C ±0.19 μB.", "The easiest direction is [0.86 0 1]. Spins along b cost 0.272 meV per magnetic atom more, and along [−0.15 0 1], the hardest, 0.274. The barrier between the first two is K = 0.96 MJ/m³.", "In meV per magnetic atom, the energy along b less that along [0.86 0 1] is made of +0.300 from spin–orbit coupling in second variation with smearing, −0.002 from removing the smearing and −0.027 from the dipolar fields between the atoms (without a sample's shape). Half the change in each element's spin–orbit energy is Ca +0.006, Mn +0.294, C −0.001, N −0.001. That splits what two elements cause together equally between them, and would add up to the first part if second order were exact.", "Orbital moments are means over a site's atoms, projected on orthogonalised (Löwdin) atomic orbitals, in second variation, and positive where parallel to the atom's spin.", "The dipolar part is summed over the spin density of the run without spin–orbit coupling. It leaves out each atom's field on itself, taking an atom to be all the points that lie nearest to it. With touching spheres as the atoms, it would be −0.022 meV per magnetic atom, in place of −0.027.", "In its projected form, r²SCAN sees the spin density only along the direction that is being tested, so a tilt of the spins away from that direction has no exchange field.", "The finest k-mesh has 1,800 points. The directions' energies are summed on it by tetrahedra, which have no smearing but converge more slowly with the k-mesh. The density, the spin and orbital moments and the elements' shares have a Gaussian smearing of 0.1 eV. The PAW data and the cutoff, of 561 eV, are the defaults of the DFT code."]}, "run_times": {"this_property": ["r²SCAN single point (14 atoms, 225 k-points, spin-polarised): 18 s on 8 vCPUs (Intel Xeon).", "NumPy and SciPy, dipolar sum over the spin density: 5 s on 8 vCPUs (Intel Xeon).", "r²SCAN single point with force-theorem magnetic anisotropy, continued from the converged state (14 atoms, 225 k-points, 1,800-point k-mesh for the non-self-consistent bands, spin-polarised): 6.0 min on 8 vCPUs (Intel Xeon).", "Together these used 51 vCPU-minutes."]}}